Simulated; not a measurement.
{"formula": "C20H13IO2S", "space_group": "P-1", "property": "electric field gradients and quadrupole couplings", "method": {"name": "r²SCAN+rVV10", "program": "dft", "known_error": "In our tests on 74 crystals, 83 quadrupole couplings of various elements lay typically 10% from the measured ones, and within 25% four times in five, though small ones can be far off."}, "notes": ["The gradients are for atoms at rest. Vzz is the tensor's principal value of largest size. A coupling is the size of eQVzz/h, for the isotope's tabulated quadrupole moment Q (Stone, IAEA, INDC(NDS)-0833, 2021). A site's number counts its element's sites in the structure's order.", "Spin–orbit coupling is left out, which can move the gradients at and beside I. In our tests it moved some heavy elements' by next to nothing, and Bi's in Bi₂Se₃ by over half.", "Our tests had no ²H. Where water or a CH₃, NH₃ or NH₄ group turns, a measured coupling is an average, and can be far smaller.", "The remaining notes are on the crystal's structure and ground state.", "In a crystal of molecules, the gap in r²SCAN+rVV10 was typically 35 to 45% narrower than by G₀W₀ in our tests."], "values": {"sites": {"C1": {"Vzz_1e21_V_per_m2": 3.11, "asymmetry": 0.14}, "C2": {"Vzz_1e21_V_per_m2": 3.13, "asymmetry": 0.07}, "C3": {"Vzz_1e21_V_per_m2": 2.87, "asymmetry": 0.18}, "C4": {"Vzz_1e21_V_per_m2": 2.88, "asymmetry": 0.18}, "C5": {"Vzz_1e21_V_per_m2": 3.06, "asymmetry": 0.06}, "C6": {"Vzz_1e21_V_per_m2": 2.82, "asymmetry": 0.21}, "C7": {"Vzz_1e21_V_per_m2": 3.25, "asymmetry": 0.04}, "C8": {"Vzz_1e21_V_per_m2": -2.34, "asymmetry": 0.6}, "C9": {"Vzz_1e21_V_per_m2": 2.09, "asymmetry": 0.78}, "C10": {"Vzz_1e21_V_per_m2": 3.06, "asymmetry": 0.11}, "C11": {"Vzz_1e21_V_per_m2": 3.17, "asymmetry": 0.25}, "C12": {"Vzz_1e21_V_per_m2": 3.16, "asymmetry": 0.21}, "C13": {"Vzz_1e21_V_per_m2": -3.46, "asymmetry": 0.46}, "C14": {"Vzz_1e21_V_per_m2": -3.47, "asymmetry": 0.67}, "C15": {"Vzz_1e21_V_per_m2": 1.08, "asymmetry": 0.56}, "C16": {"Vzz_1e21_V_per_m2": 2.32, "asymmetry": 0.19}, "C17": {"Vzz_1e21_V_per_m2": 1.93, "asymmetry": 0.65}, "C18": {"Vzz_1e21_V_per_m2": 2.42, "asymmetry": 0.23}, "C19": {"Vzz_1e21_V_per_m2": 2.34, "asymmetry": 0.32}, "C20": {"Vzz_1e21_V_per_m2": -2.75, "asymmetry": 0.38}, "H1": {"Vzz_1e21_V_per_m2": 2.89, "asymmetry": 0.07, "isotope": "2H", "quadrupole_coupling_size_MHz": 0.2, "highest_NQR_line_MHz": 0.153}, "H2": {"Vzz_1e21_V_per_m2": 2.84, "asymmetry": 0.06, "isotope": "2H", "quadrupole_coupling_size_MHz": 0.197, "highest_NQR_line_MHz": 0.15}, "H3": {"Vzz_1e21_V_per_m2": 2.87, "asymmetry": 0.06, "isotope": "2H", "quadrupole_coupling_size_MHz": 0.198, "highest_NQR_line_MHz": 0.152}, "H4": {"Vzz_1e21_V_per_m2": 2.86, "asymmetry": 0.08, "isotope": "2H", "quadrupole_coupling_size_MHz": 0.197, "highest_NQR_line_MHz": 0.152}, "H5": {"Vzz_1e21_V_per_m2": 2.84, "asymmetry": 0.06, "isotope": "2H", "quadrupole_coupling_size_MHz": 0.196, "highest_NQR_line_MHz": 0.15}, "H6": {"Vzz_1e21_V_per_m2": 2.91, "asymmetry": 0.06, "isotope": "2H", "quadrupole_coupling_size_MHz": 0.201, "highest_NQR_line_MHz": 0.154}, "H7": {"Vzz_1e21_V_per_m2": 2.83, "asymmetry": 0.05, "isotope": "2H", "quadrupole_coupling_size_MHz": 0.196, "highest_NQR_line_MHz": 0.149}, "H8": {"Vzz_1e21_V_per_m2": 2.89, "asymmetry": 0.06, "isotope": "2H", "quadrupole_coupling_size_MHz": 0.2, "highest_NQR_line_MHz": 0.152}, "H9": {"Vzz_1e21_V_per_m2": 2.86, "asymmetry": 0.06, "isotope": "2H", "quadrupole_coupling_size_MHz": 0.198, "highest_NQR_line_MHz": 0.152}, "H10": {"Vzz_1e21_V_per_m2": 2.75, "asymmetry": 0.06, "isotope": "2H", "quadrupole_coupling_size_MHz": 0.19, "highest_NQR_line_MHz": 0.146}, "H11": {"Vzz_1e21_V_per_m2": 2.75, "asymmetry": 0.05, "isotope": "2H", "quadrupole_coupling_size_MHz": 0.19, "highest_NQR_line_MHz": 0.145}, "H12": {"Vzz_1e21_V_per_m2": 2.85, "asymmetry": 0.07, "isotope": "2H", "quadrupole_coupling_size_MHz": 0.197, "highest_NQR_line_MHz": 0.151}, "H13": {"Vzz_1e21_V_per_m2": 2.84, "asymmetry": 0.07, "isotope": "2H", "quadrupole_coupling_size_MHz": 0.196, "highest_NQR_line_MHz": 0.15}, "O1": {"Vzz_1e21_V_per_m2": 14.4, "asymmetry": 0.31, "isotope": "17O", "quadrupole_coupling_size_MHz": 8.92, "highest_NQR_line_MHz": 2.63}, "O2": {"Vzz_1e21_V_per_m2": 16.7, "asymmetry": 0.31, "isotope": "17O", "quadrupole_coupling_size_MHz": 10.3, "highest_NQR_line_MHz": 3.04}, "S": {"Vzz_1e21_V_per_m2": -19.6, "asymmetry": 0.17, "isotope": "33S", "quadrupole_coupling_size_MHz": 32.8, "highest_NQR_line_MHz": 16.5}, "I": {"Vzz_1e21_V_per_m2": 110, "asymmetry": 0.04, "Vzz_axis": "towards a neighbouring C", "isotope": "127I", "quadrupole_coupling_size_MHz": 1823, "highest_NQR_line_MHz": 547}}}, "structure": {"cell": {"a": 9.258, "b": 9.704, "c": 10.223, "alpha": 115.68, "beta": 93.61, "gamma": 99.32}, "sites": [["C", "2i", 0.0215, 0.2192, 0.142], ["C", "2i", 0.0428, 0.2322, 0.0141], ["C", "2i", 0.0726, 0.8263, 0.1019], ["C", "2i", 0.0883, 0.323, 0.5418], ["C", "2i", 0.117, 0.849, 0.8438], ["C", "2i", 0.1346, 0.1828, 0.4725], ["C", "2i", 0.1215, 0.4108, 0.6934], ["C", "2i", 0.21, 0.8962, 0.0873], ["C", "2i", 0.2141, 0.1291, 0.5553], ["C", "2i", 0.2009, 0.3575, 0.7758], ["C", "2i", 0.2339, 0.9066, 0.9583], ["C", "2i", 0.2459, 0.2166, 0.7084], ["C", "2i", 0.2628, 0.9831, 0.4836], ["C", "2i", 0.3047, 0.7613, 0.4704], ["C", "2i", 0.3116, 0.9101, 0.3512], ["C", "2i", 0.3139, 0.6388, 0.5031], ["C", "2i", 0.3391, 0.7638, 0.3397], ["C", "2i", 0.3602, 0.5122, 0.3977], ["C", "2i", 0.3875, 0.6374, 0.2354], ["C", "2i", 0.3969, 0.5137, 0.2673], ["H", "2i", 0.0247, 0.3629, 0.4774], ["H", "2i", 0.0549, 0.8173, 0.2019], ["H", "2i", 0.1139, 0.2635, 0.2302], ["H", "2i", 0.1047, 0.1117, 0.3549], ["H", "2i", 0.0857, 0.5204, 0.7479], ["H", "2i", 0.1506, 0.2858, 0.004], ["H", "2i", 0.1354, 0.8603, 0.7449], ["H", "2i", 0.2283, 0.4276, 0.8937], ["H", "2i", 0.2874, 0.6411, 0.6057], ["H", "2i", 0.3084, 0.1746, 0.7716], ["H", "2i", 0.3416, 0.9595, 0.9464], ["H", "2i", 0.3687, 0.4126, 0.4175], ["H", "2i", 0.4173, 0.6369, 0.1346], ["O", "2i", 0.2583, 0.8938, 0.5568], ["O", "2i", 0.4967, 0.9517, 0.1783], ["S", "2i", 0.3592, 0.9995, 0.2379], ["I", "2i", 0.468, 0.3203, 0.1117]], "relaxed_in": "r²SCAN+rVV10", "starting_structure": "a measured one from the Crystallography Open Database"}, "ground_state": {"method": "r²SCAN+rVV10", "program": "dft", "energy_above_hull_meV_per_atom": 244, "magnetic_order": "none"}, "notes_on_the_results": {"notes": ["By Löwdin's projections, I's p orbital along the axis of Vzz holds 1.08 electrons, and the two across it 1.93 each on average. These counts move charge from anions to cations, so they compare only between sites with like neighbours, and to about 0.03 electron. In our tests such counts followed large changes of a gradient, but not always those of about 10%."]}, "run_times": {"this_property": ["r²SCAN+rVV10 single point with electric field gradients (74 atoms, 60 k-points): 40 s on 16 vCPUs (Intel Xeon).", "r²SCAN+rVV10 single point (74 atoms, 60 k-points): 70 s on 16 vCPUs (Intel Xeon).", "Together these used 29 vCPU-minutes."]}}